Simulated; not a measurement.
{"property": "how strain changes a hop's barrier", "host": "fcc Rh", "formula": "Rh", "defect": "Ag on a site of Rh paired with a vacancy of Rh", "symbol": "Ag_Rh–v_Rh", "method": "Plane-wave PAW DFT, in a supercell of 108 sites with 4×4×4 k-points, Methfessel–Paxton smearing of 0.2 eV and the defect's own symmetry, at 0 K and without vibrations, dispersion or spin–orbit coupling. The starts are the lowest form and the highest saddle of the lowest path for long-range travel that a search with elastic bands had found in r²SCAN, without strain and with an older build. That path keeps the vacancy within 3.9 Å of the guest. PBEsol relaxed the atoms to 0.005 eV/Å without strain, and to 0.01 at each strain of the series. The saddle, to twice those forces, came from a minimum-mode search on 2×2×2 k-points that tested its curvature and order once but not its ends, and was mostly followed by relaxations across that mode and our own Newton steps along it. r²SCAN and RPBE each moved the atoms again, without strain. Each method has its own lattice and elastic constants, and its cutoff's middle is 390 eV in PBEsol, 450 eV in r²SCAN and 390 eV in RPBE. Each relaxed cell was searched for lower electronic states of that symmetry. A strained one starts from the unstrained structure and magnetic order, so another form may come lower under strain. Dipoles come from the stress less the perfect supercell's, averaged over the defect's own symmetry.", "known_error": "This kind missed its check against measurements. The main methods missed five measured migration volumes, all small and four of them in metals, by 93% of their mean size on average, and one in its sign. PBEsol came within 15% on average of ten activation volumes of diffusion in Cu, Ag, Au and Al, but those are mostly the vacancy's formation. Five interstitials' anisotropies at rest in bcc metals came within 4% on average, though four were measured only as one range. No compound or saddle's anisotropy was checked. The k-mesh suits the barrier and the migration volume, in which its error mostly cancels, but is coarse for each state's own relaxation volume and dipole. ", "definitions": "Strain and stress are positive in tension. The conventional cell's a lies along x and its b in the plane of x and y, and tensors are listed as xx, yy, zz, yz, xz and xy. The elastic dipole is minus the formation energy's slope in the strain, with the atoms' chemical potentials fixed. The relaxation volume is that energy's slope in the pressure, where 1 Å³ is 6.24 meV/GPa. It's the crystal's change of volume at a fixed number of sites. An atom's listed neighbours are only its nearest, and may leave out bonds that are over about a tenth longer. So these volumes and the series leave out the new site that a vacancy's atom may take elsewhere, which its formation volume and enthalpy would include. The barrier is the saddle's energy over the lowest form's, which needn't lie beside it, and leaves out the defect's formation. The migration dipole is the saddle's less the mean over the lowest form's orientations, and a positive migration volume means that pressure raises the barrier. Under biaxial strain the crystal is a film on the named plane with a free face, and under uniaxial stress a bar along the named direction with free sides, both by linear elasticity. Slopes are for the printed orientation under each equivalent plane or direction. The series takes at each sign the one that lowers the energy most, as if the defect could turn, and does so for the form and the saddle separately, so it gives the easiest copy of this hop, which needn't be enough for long-range travel. The barrier's slopes hold only while a strain splits the lowest form's orientations by less than kT.", "notes": [], "host_crystal": {"space_group": "Fm-3m", "a_b_c_Å": {"PBEsol": [3.78, 3.78, 3.78], "r²SCAN": [3.8, 3.8, 3.8], "RPBE": [3.853, 3.853, 3.853]}, "volume_per_atom_Å3": {"PBEsol": 13.5, "r²SCAN": 13.72, "RPBE": 14.3}, "bulk_modulus_GPa": {"PBEsol": 296, "r²SCAN": 282, "RPBE": 239}, "elastic_constants_in_PBEsol_GPa": {"C11": 473, "C12": 208, "C44": 214}}, "lowest_form": {"structure_in_PBEsol": {"point_group_within_0.04_Å": "mm2", "in_words": "One Ag has 11 Rh at 2.67 to 2.81 Å, and lies on a site of Rh, which in the perfect crystal has 12 neighbours at a mean 2.67 Å. A site of Rh, which in the perfect crystal has 12 neighbours at a mean 2.67 Å, is empty, with 1 Ag at 2.56 Å and 11 Rh at 2.63 to 2.69 Å from its middle.", "nearest_atoms_Å": ["Ag -0.91 -0.91 0.00", "Rh -0.96 2.76 0.00", "Rh 2.76 -0.96 0.00", "Rh 2.76 2.76 0.00", "Rh 0.91 2.77 1.86", "Rh 2.77 0.91 1.86", "Rh 0.91 2.77 -1.86", "Rh 2.77 0.91 -1.86", "Rh 0.94 -0.97 1.92", "Rh -0.97 0.94 1.92", "Rh 0.94 -0.97 -1.92", "Rh -0.97 0.94 -1.92", "Rh -2.88 0.94 0.00", "Rh 0.94 -2.88 0.00", "Rh -2.89 -0.98 1.90", "Rh -0.98 -2.89 1.90", "Rh -2.89 -0.98 -1.90", "Rh -0.98 -2.89 -1.90", "Rh -2.89 -2.89 0.00"]}, "Bader_charges_and_volumes_in_PBEsol": "Ag +0.03 e and 14.6 Å³", "elastic_dipole_eV": {"PBEsol": [-3.9, -3.9, -2.3, 0.0, 0.0, -0.7], "r²SCAN": [-3.5, -3.5, -1.8, 0.0, 0.0, -0.8], "RPBE": [-2.2, -2.2, -0.6, 0.0, 0.0, -0.8]}, "relaxation_volume_Å3": {"PBEsol": -1.8, "r²SCAN": -1.7, "RPBE": -1.1}}, "saddle": {"structure_in_PBEsol": {"point_group_within_0.04_Å": "m", "in_words": "One Ag has 12 Rh at 2.67 to 2.88 Å, and lies on a site of Rh, which in the perfect crystal has 12 neighbours at a mean 2.67 Å. One Rh lies between the sites, with 4 Rh at 2.44 to 2.46 Å. A site of Rh, which in the perfect crystal has 12 neighbours at a mean 2.67 Å, is empty, with 1 Ag at 2.55 Å and 10 Rh at 2.57 to 2.80 Å from its middle. A site of Rh, which in the perfect crystal has 12 neighbours at a mean 2.67 Å, is empty, with 11 Rh at 2.57 to 2.80 Å from its middle.", "nearest_atoms_Å": ["Ag -0.67 -2.05 0.00", "Rh 0.27 0.68 0.00", "Rh 1.18 1.67 2.04", "Rh 1.18 1.67 -2.04", "Rh -0.77 -0.25 2.04", "Rh -0.77 -0.25 -2.04", "Rh 1.09 3.43 0.00", "Rh 2.94 1.58 0.00", "Rh -2.59 -0.17 0.00", "Rh 3.00 -2.12 0.00", "Rh -2.61 3.50 0.00", "Rh -0.76 3.50 1.88", "Rh -0.76 3.50 -1.88", "Rh -2.61 1.64 1.88", "Rh 3.02 -0.26 1.88", "Rh -2.61 1.64 -1.88", "Rh 3.02 -0.26 -1.88", "Rh 1.18 -2.14 1.92", "Rh 1.18 -2.14 -1.92", "Rh 1.17 -4.05 0.00"]}, "Bader_charges_and_volumes_in_PBEsol": "Ag +0.02 e and 14.2 Å³; Rh +0.06 e and 16.2 Å³", "elastic_dipole_eV": {"PBEsol": [-3.8, -2.0, 10.8, 0.0, 0.0, -1.7], "r²SCAN": [-3.0, -1.2, 10.7, 0.0, 0.0, -2.0], "RPBE": [-2.0, -0.2, 10.8, 0.0, 0.0, -1.8]}, "relaxation_volume_Å3": {"PBEsol": 0.9, "r²SCAN": 1.2, "RPBE": 1.9}}, "hop": {"largest_moves_between_its_ends": "Rh by (1.9, -1.8, 0.0) Å", "barrier_eV": {"PBEsol": 2.03, "r²SCAN": 1.89, "RPBE": 1.75}, "migration_dipole_eV": {"PBEsol": [-0.4, 1.4, 14.2, 0.0, 0.0, -1.7], "r²SCAN": [0.0, 1.8, 13.6, 0.0, 0.0, -2.0], "RPBE": [-0.3, 1.4, 12.5, 0.0, 0.0, -1.8]}, "migration_volume_Å3": {"PBEsol": 2.7, "r²SCAN": 2.9, "RPBE": 3.0}, "slopes_of_the_barrier": {"meV_per_%_of_biaxial_strain": {"(1 1 1), (1 1 -1)": {"PBEsol": -92, "r²SCAN": -95, "RPBE": -85}, "(1 -1 -1), (1 -1 1)": {"PBEsol": -57, "r²SCAN": -54, "RPBE": -50}}, "meV_per_%_of_strain_under_uniaxial_stress": {"[1 0 0]": {"PBEsol": 51, "r²SCAN": 48, "RPBE": 44}, "[0 1 0]": {"PBEsol": 28, "r²SCAN": 24, "RPBE": 22}, "[0 0 1]": {"PBEsol": -138, "r²SCAN": -131, "RPBE": -121}}}, "classical_rates_with_an_assumed_prefactor_of_1e13_per_s": {"at_400_°C": {"log10_of_hops_per_s": {"PBEsol": -2.2, "r²SCAN": -1.1, "RPBE": -0.1}, "factor_at_1_GPa_of_pressure": {"PBEsol": 0.74, "r²SCAN": 0.73, "RPBE": 0.72}, "range_of_the_methods_in_decades": 2.1}}}, "agreement_of_the_methods": "Each of the defect's volumes and slopes has 3 methods. Of the 8 that aren't close to zero, they agree on every sign, and their range is a median 13% of the largest size.", "series_in_PBEsol": {"hydrostatic_pressure": {"volume_change_%": [-1.5, 0.0, 1.5], "pressure_GPa": [4.63, 0.0, -4.26], "lowest_form": {"mean_distance_from_Ag_to_its_11_nearest_Rh_Å": [2.7, 2.717, 2.734], "mean_distance_from_an_empty_site_of_Rh_to_its_neighbours_Å": [2.628, 2.646, 2.664]}, "saddle": {"mean_distance_from_Ag_to_its_12_nearest_Rh_Å": [2.727, 2.743, 2.76], "mean_distance_from_an_empty_site_of_Rh_to_its_neighbours_less_any_that_has_left_its_site_Å": [2.673, 2.689, 2.705]}, "barrier_eV": [2.108, 2.031, 1.956]}, "biaxial_strain_on_(1 1 1)_unless_another_is_named": {"strain_%": [-2.0, -1.0, 0.0, 1.0, 2.0], "stress_GPa": [-14.8, -6.96, 0.0, 6.14, 11.53], "volume_change_per_unit_strain": 1.47, "lowest_form": {"plane": ["(1 -1 -1)", "(1 -1 -1)", null, "(1 1 1)", "(1 1 1)"], "mean_distance_from_Ag_to_its_11_nearest_Rh_Å": [2.689, 2.703, 2.717, 2.736, 2.757], "mean_distance_from_an_empty_site_of_Rh_to_its_neighbours_Å": [2.614, 2.63, 2.646, 2.664, 2.684]}, "saddle": {"plane": ["(1 -1 -1)", "(1 -1 -1)", null, "(1 1 1)", "(1 1 1)"], "mean_distance_from_Ag_to_its_12_nearest_Rh_Å": [2.714, 2.728, 2.743, 2.76, 2.779], "mean_distance_from_an_empty_site_of_Rh_to_its_neighbours_less_any_that_has_left_its_site_Å": [2.657, 2.673, 2.689, 2.704, 2.72]}, "barrier_eV": [2.103, 2.082, 2.031, 1.941, 1.84]}, "uniaxial_stress_along_[1 0 0]_unless_another_is_named": {"strain_%": [-1.0, 0.0, 1.0], "stress_GPa": [-3.49, 0.0, 3.43], "volume_change_per_unit_strain": 0.39, "lowest_form": {"direction": ["[1 0 0]", null, "[0 0 1]"], "mean_distance_from_Ag_to_its_11_nearest_Rh_Å": [2.714, 2.717, 2.724], "mean_distance_from_an_empty_site_of_Rh_to_its_neighbours_Å": [2.641, 2.646, 2.65]}, "saddle": {"direction": ["[1 0 0]", null, "[0 0 1]"], "mean_distance_from_Ag_to_its_12_nearest_Rh_Å": [2.74, 2.743, 2.748], "mean_distance_from_an_empty_site_of_Rh_to_its_neighbours_less_any_that_has_left_its_site_Å": [2.685, 2.689, 2.694]}, "barrier_eV": [1.981, 2.031, 1.908]}}, "run_times": ["PBEsol relaxation and search for lower states of the perfect supercell, in the DFT code (108 atoms): 56 s on 32 vCPUs (AMD EPYC).", "PBEsol relaxation and search for lower states, in the DFT code (107 atoms): 219 s on 32 vCPUs (AMD EPYC).", "PBEsol relaxations and searches for lower states under strain of the perfect supercell, in the DFT code, 5 runs (108 atoms): 118 to 421 s each on 32 vCPUs (AMD EPYC).", "PBEsol relaxations and searches for lower states under strain, in the DFT code, 3 runs (107 atoms): 396 to 2,284 s each on 32 vCPUs (AMD EPYC, Intel Xeon).", "PBEsol saddle search, in the DFT code (107 atoms): 414 s on 32 vCPUs (Intel Xeon).", "PBEsol saddle search and search for lower states, in the DFT code (107 atoms): 737 s on 32 vCPUs (Intel Xeon).", "PBEsol saddle searches and searches for lower states under strain, in the DFT code, 3 runs (107 atoms): 679 to 4,604 s each on 32 vCPUs (AMD EPYC, Intel Xeon).", "r²SCAN relaxation and search for lower states of the perfect supercell, in the DFT code (108 atoms): 114 s on 32 vCPUs (AMD EPYC).", "r²SCAN relaxation and search for lower states, in the DFT code (107 atoms): 920 s on 32 vCPUs (Intel Xeon).", "r²SCAN saddle search and search for lower states, in the DFT code (107 atoms): 3,308 s on 32 vCPUs (Intel Xeon).", "RPBE relaxation and search for lower states of the perfect supercell, in the DFT code (108 atoms): 70 s on 32 vCPUs (AMD EPYC).", "RPBE relaxation and search for lower states, in the DFT code (107 atoms): 1,012 s on 32 vCPUs (Intel Xeon).", "RPBE saddle search and search for lower states, in the DFT code (107 atoms): 783 s on 32 vCPUs (Intel Xeon)."]}